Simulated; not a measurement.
{"formula": "TiPdAuIn", "space_group": "F-43m", "property": "orbital make-up of the electronic states", "method": {"name": "r²SCAN, with Löwdin's projections of the states", "program": "our DFT code", "known_error": "In our tests on 61 crystals, our DFT code and VASP agreed within 0.05 eV on a centre and 1 point on a share nine times in ten, but another choice of orbitals often changes a share by 10 to 60% of itself, and typically moves a centre by 0.1 eV, or by 0.3 for an early metal's d and 0.7 for a metal's p."}, "notes": ["Our DFT code projects the states on free atoms' orbitals, made orthogonal by Löwdin's method, and our own script averages over energy, so counts and shares are approximate.", "A shell's centre is the mean energy of the middle 80% of its filled states, over all its element's atoms, and its marks are the means around their 10% and 90% points. Its count includes its share of the bonds, so a formally empty shell has one too.", "Energies are from the Fermi level, and states are counted down to −12 eV, or −17 for Ti 3d, In 5s and In 5p. A shell may have gaps between its marks, so its centre is a mean and needn't be a level. Weight in a distant band can pull a mark far out, and the centre too.", "Densities of states are of both spins, and are converged to about 5%, except beside narrow peaks and in dips. Those at the Fermi level are averaged over about 0.1 eV, so beside a steep edge they take in its tail.", "The rest of the states lies in shells that aren't named, such as most elements' outer s, or in no orbital, as between the atoms. Most metals' empty p shells aren't projected on, so their neighbours' counts and shares take in part of that weight.", "These states are calculated without spin–orbit coupling, which would split Au 5d and In 5p."], "values": {"filled_shells": {"Ti 3d": {"electrons_per_atom": 2.8, "centre_eV": -1.93, "lower_mark_eV": -5.6, "upper_mark_eV": -0.2}, "Pd 4d": {"electrons_per_atom": 9.3, "centre_eV": -3.3, "lower_mark_eV": -4.8, "upper_mark_eV": -1.9}, "Au 5d": {"electrons_per_atom": 9.6, "centre_eV": -5.41, "lower_mark_eV": -6.2, "upper_mark_eV": -3.7}, "In 5s": {"electrons_per_atom": 1.2, "centre_eV": -6.67, "lower_mark_eV": -8.8, "upper_mark_eV": -2.0}, "In 5p": {"electrons_per_atom": 2.6, "centre_eV": -3.51, "lower_mark_eV": -6.6, "upper_mark_eV": -0.6}}, "states_at_the_fermi_level_per_eV_per_atom": 0.56, "mean_states_per_eV_per_atom_in_ranges_from_the_fermi_level": {"−1.5 to 0 eV": 0.59, "−0.3 to 0 eV": 0.71, "0 to 0.3 eV": 0.45, "0 to 1.5 eV": 1.02}, "shares_at_the_fermi_level_percent": {"Ti 3d": 63, "In 5p": 13, "Pd 4d": 10, "Au 5d": 6, "In 5s": 1, "the rest": 7}, "states_at_the_fermi_level_per_eV_per_atom_of_its_element": {"Ti 3d": 1.41, "Pd 4d": 0.23, "Au 5d": 0.13, "In 5s": 0.022, "In 5p": 0.29}}, "structure": {"cell": {"a": 6.501}, "sites": [["Ti", "4a", 0, 0, 0], ["Pd", "4c", 0.25, 0.25, 0.25], ["Au", "4d", 0.75, 0.75, 0.75], ["In", "4b", 0.5, 0.5, 0.5]], "relaxed_in": "r²SCAN", "starting_structure": "a calculated one from the Alexandria database"}, "ground_state": {"method": "r²SCAN", "program": "our DFT code", "energy_above_hull_meV_per_atom": 63, "magnetic_order": "none"}, "notes_on_the_results": {"notes": ["Within 1.5 eV of the Fermi level the density of states, per eV and atom and averaged over about 0.1 eV, is highest (2.27) at +0.90 eV. It stays above half of that from +0.68 to +1.18 eV. Within 1.5 eV of the Fermi level it is lowest (0.40) at +0.30 eV."]}, "run_times": {"this_property": ["Our DFT code, r²SCAN single point with density of states (4 atoms, 10×10×10 k-mesh, 18×18×18 k-mesh for the density of states): 24 s on 4 vCPUs (AMD EPYC)."]}}